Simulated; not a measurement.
{"material": "ZrO2 with Gd on 12.5% of the cation sites, Si on 6.25% of the cation sites and compensating vacancies on 3.12% of the O sites, stress-free", "series": ["Fluorite oxides with 4 Gd on cation sites, 2 Si on cation sites and 2 anion vacancies, in a cell of 32 formula units, stress-free: the host changes", "ZrO2 with 4 X on cation sites, 2 Si on cation sites and 2 anion vacancies, in a cell of 32 formula units, stress-free: the element X changes", "ZrO2 with 2n Gd on cation sites, n Si on cation sites and n anion vacancies, in a cell of 32 formula units, stress-free: the number n changes", "ZrO2 with 4 Gd on cation sites, 2 X on cation sites and 2 anion vacancies, in a cell of 32 formula units, stress-free: the element X changes"], "method": "Plane-wave PAW DFT in our DFT code, with static nuclei, in a neutral periodic cell of 32 formula units, Zr26Gd4Si2O62. Structures were searched with the learned potential PET-MAD, which also proposed the steps, and relaxed on r²SCAN+rVV10's forces at the k-point (¼, ¼, ¼). Values in r²SCAN, PBEsol and LDA are each relaxed again in that functional, on its own lattice, and HSE06's are single points on the r²SCAN+rVV10 structures. Energies, gaps and charges are taken on four k-points that include Γ, after a search for lower electronic states, which also tries spin in the main method, and in the others if the gap is narrow. A gap is between the last filled and the first empty level there, a defect's included. The smooth cutoff is centred at 570 eV, or 510 eV in HSE06. The cell's edges are free and its angles held. The polar phase's long axis is a, its polar and spacer layers alternate along b, and its polar axis is c. Space groups are those of the pure oxides. The starting state was tested for a plateau by relaxing its atoms further, towards 0.001 eV/Å, and then its cell if they moved, and any fall of over 0.5 meV per formula unit was kept. The reversed states and any minimum on a route weren't tested so. The cations are in one fixed quasi-random arrangement. The 4f shell of Gd is held in the core. Coordinations are Hoppe's effective ones, with their weighted bond lengths. The dopants' and vacancies' sites aren't searched again in the reversed state, so it can differ in energy. Uniform reversal is a climbing elastic band on which the rows of anions along c are held in step, as is the ions' net shift along a and b. The atoms are otherwise free. A barrier is its top over the starting state. That top wasn't tested for a second unstable direction, so a lower way may lie beside it. The polarisation is half the charge that a reversal moves along c, by Berry phases. Those phases, and the images' and the reversed state's energies, are at (¼, ¼, ¼). The steepest slope is the field along c at which the band's own path would run downhill throughout. Nothing is relaxed in a field, so it only estimates the intrinsic coercive field. Real films switch by nuclei and moving walls, at lower fields. The free path holds no atoms, and its barrier depends on the cell's size. It was searched with PET-MAD, on which its way between the saddles rests. The other methods have only the saddle that is highest in the main one.", "known_errors": ["The checks against measurements give mean differences, for r²SCAN+rVV10 unless another method is named. Our marks were set beforehand. A value's is in brackets, and changes between compositions or stresses have to be within 50% of their size, with 80% going the right way.", "The polarisation by the tetragonal route, against spontaneous ones inferred from Y-doped HfO2 films: 12% off on 3 values (mark 20%). This met our marks.", "That polarisation, against √3 times the remanent one of (111) HfO2 films with Ce, Y or Zr: 2.1 times as large on 5 values (mark 20%); the changes are 46% off; 2 of 2 go the right way. This missed our marks. A remanent value counts only the part of a film that is polar and switches.", "The steepest slope of a uniform reversal's energy against its polarisation, on the route where it's least, against the coercive fields along c of (111) HfO2 films with Ce, Y or Zr: 7.7 times as large on 5 values (mark 50%). This missed our marks. Films switch by nuclei and moving walls.", "Barriers have no measured values. Other dopants weren't checked, nor the effects of vacancies or strain.", "VASP's r²SCAN+rVV10 differs by 4% on 22 barriers (of 74 meV per formula unit on average).", "In undoped crystals, on 24 barriers (of 106 meV per formula unit on average), the differences from the RPA are 5% for r²SCAN+rVV10, 7% for r²SCAN, 5% for PBEsol, 9% for LDA and 12% for HSE06.", "The free path is searched twice, the second time harder, and the lower sound one is kept. ", "Our DFT code warns that the Berry phases' mesh is coarse, but 2×2×4 k-points changed 15 polarisations by 0.3% at most.", "Another quasi-random arrangement of the dopants changed 48 uniform barriers by 11% on average, and 37 meV per formula unit at most."], "doubts": ["Some of these results are doubtful; see the notes after them."], "starting_state": {"r²SCAN+rVV10": {"a_b_c_A": [5.26, 5.106, 5.128], "volume_per_cation_site_A3": 34.43, "by_element": {"Gd": {"coordination": 6.9, "bond_A": 2.323, "bader_charge_e": 2.22}, "Zr": {"coordination": 6.3, "bond_A": 2.133, "bader_charge_e": 2.68}, "Si": {"coordination": 4.3, "bond_A": 1.707, "bader_charge_e": 3.29}, "O": {"coordination": 3.0, "bond_A": 2.086, "bader_charge_e": -1.37}}, "mean_anion_shifts_from_fluorite_A": {"tetragonal_along_a": 0.3, "polar_along_c": 0.227, "antipolar_along_c": 0.215}}, "gap_eV": {"r²SCAN+rVV10": 4.26, "HSE06": 5.37}}, "uniform_reversal": {"by the tetragonal structure": {"motion": "The threefold oxygens go back through their fluorite sites, and the same layers end polar.", "no_band_to_a_reversed_state": "In r²SCAN+rVV10 the reversed state relaxed to a structure nearer to the tetragonal phase. It ended 0.38 Å rms from the pure tetragonal phase, with 4 atoms over 0.7 Å from its sites, and 15% of the way to the antipolar phase.", "barrier_to_the_tetragonal_phase_meV_per_formula_unit": {"r²SCAN+rVV10": 0.8}, "r²SCAN+rVV10": {"tetragonal_minimum": "a distorted one, in which only 62% of the Hf and Zr that could have eight bonds keep them", "anions'_mean_travel_against_the_cations_A": 0.225, "effective_charge_of_an_anion_over_that_travel_e": -2.0, "images": {"charge_switched_uC_per_cm2": [0.0, 2.2, 10.6, 18.8, 26.9, 34.6, 40.7], "energy_meV_per_formula_unit": [0.0, 0.8, -3.1, -7.1, -20.5, -37.1, -44.3], "largest_force_left_eV_per_A": 0.07}}, "top": {"r²SCAN+rVV10": {"a_b_c_A": [5.268, 5.106, 5.13], "volume_per_cation_site_A3": 34.5, "by_element": {"Gd": {"coordination": 6.9, "bond_A": 2.322, "bader_charge_e": 2.22}, "Zr": {"coordination": 6.3, "bond_A": 2.132, "bader_charge_e": 2.68}, "Si": {"coordination": 4.0, "bond_A": 1.688, "bader_charge_e": 3.29}, "O": {"coordination": 3.0, "bond_A": 2.084, "bader_charge_e": -1.37}}, "mean_anion_shifts_from_fluorite_A": {"tetragonal_along_a": 0.303, "polar_along_c": 0.215, "antipolar_along_c": 0.208}}, "gap_eV": {"r²SCAN+rVV10": 4.28, "HSE06": 5.39}}}, "with the layers changing roles": {"motion": "The spacer layers turn polar as the polar ones turn into spacers. Halfway is the Pbcn structure, or the tetragonal one where the antipolar shift vanishes.", "no_band_to_a_reversed_state": "In r²SCAN+rVV10 the reversed state relaxed to a structure nearer to the tetragonal phase. It ended 0.35 Å rms from the pure tetragonal phase, with 4 atoms over 0.7 Å from its sites, and 21% of the way to the polar phase."}, "across the cation planes": {"motion": "The threefold oxygens go on through a plane of cations, by the Pbcm structure. That moves charge the opposite way to the other two routes.", "barrier_meV_per_formula_unit": {"r²SCAN+rVV10": 171.8, "LDA": 169.9, "HSE06": 195.1}, "polarisation_uC_per_cm2": {"r²SCAN+rVV10": 76.7, "LDA": 77.6}, "steepest_slope_as_a_field_there_and_back_MV_per_cm": {"r²SCAN+rVV10": [17.4, 25.5], "LDA": [18.2, 23.4]}, "reversed_state's_energy_meV_per_formula_unit": {"r²SCAN+rVV10": 29.0, "LDA": 22.3}, "r²SCAN+rVV10": {"anions'_mean_travel_against_the_cations_A": 0.852, "effective_charge_of_an_anion_over_that_travel_e": -2.0, "images": {"charge_switched_uC_per_cm2": [0.0, 8.0, 17.8, 27.0, 38.7, 52.7, 70.3, 88.9, 97.8, 105.9, 117.5, 128.3, 139.0, 147.3, 153.5], "energy_meV_per_formula_unit": [0.0, 8.7, 40.6, 70.7, 113.1, 144.1, 162.4, 171.9, 164.1, 146.2, 119.1, 86.0, 50.6, 35.3, 29.0], "largest_force_left_eV_per_A": 0.08}}, "top": {"r²SCAN+rVV10": {"a_b_c_A": [5.303, 5.069, 5.063], "volume_per_cation_site_A3": 34.03, "by_element": {"Gd": {"coordination": 6.8, "bond_A": 2.319, "bader_charge_e": 2.21}, "Zr": {"coordination": 6.0, "bond_A": 2.125, "bader_charge_e": 2.66}, "Si": {"coordination": 3.9, "bond_A": 1.68, "bader_charge_e": 3.27}, "O": {"coordination": 2.8, "bond_A": 2.069, "bader_charge_e": -1.36}}, "mean_anion_shifts_from_fluorite_A": {"tetragonal_along_a": 0.357, "polar_along_c": 0.714, "antipolar_along_c": 0.671}}, "gap_eV": {"r²SCAN+rVV10": 3.85, "HSE06": 4.92}}}}, "lowest_free_path_found": {"search": "PET-MAD relaxed 2 paths, towards 1 reversed state. The one that was kept, by its r²SCAN+rVV10 top, began as the route across the cation planes, taken by single rows of oxygen. It has 17 high summits in PET-MAD, of which r²SCAN+rVV10 refined 2.", "barrier_meV_per_formula_unit": {"r²SCAN+rVV10": 71.7, "r²SCAN": 73.0, "PBEsol": 68.3, "LDA": 73.2, "HSE06": 79.1}, "r²SCAN+rVV10": {"barrier_eV_per_cell": 2.29, "barrier_over_the_lowest_uniform_one": 0.42, "rows_of_oxygen_at_the_top": {"under a fifth of the way": 0, "on their way": 3, "over four fifths of the way": 5}}, "top": {"r²SCAN+rVV10": {"a_b_c_A": [5.264, 5.082, 5.139], "volume_per_cation_site_A3": 34.38, "by_element": {"Gd": {"coordination": 6.8, "bond_A": 2.306, "bader_charge_e": 2.21}, "Zr": {"coordination": 6.3, "bond_A": 2.133, "bader_charge_e": 2.67}, "Si": {"coordination": 4.4, "bond_A": 1.711, "bader_charge_e": 3.29}, "O": {"coordination": 2.9, "bond_A": 2.083, "bader_charge_e": -1.37}}, "mean_anion_shifts_from_fluorite_A": {"tetragonal_along_a": 0.297, "polar_along_c": 0.778, "antipolar_along_c": 0.758}}, "gap_eV": {"r²SCAN+rVV10": 3.44, "HSE06": 4.51}}}, "changes": {"from": "ZrO2, stress-free", "the barrier to uniform reversal across the cation planes, in meV per formula unit": {"r²SCAN+rVV10": 42.7, "LDA": 39.2, "HSE06": 31.3, "methods_agree_on_the_sign": "yes among these, but there is no value in r²SCAN and PBEsol"}, "the barrier on the lowest free path found, in meV per formula unit": {"r²SCAN+rVV10": 29.5, "r²SCAN": 32.2, "PBEsol": 26.7, "LDA": 34.9, "HSE06": 38.2, "methods_agree_on_the_sign": "yes", "note": "The two paths lead to different reversed states, by different routes, which the methods can rank differently. The two paths differ in kind, as only one has its rows in step at its top."}, "the polarisation that reverses across the cation planes, in μC/cm²": {"r²SCAN+rVV10": 10.2, "LDA": 11.5, "methods_agree_on_the_sign": "yes among these, but there is no value in r²SCAN and PBEsol"}}, "r²SCAN+rVV10_structure_at_the_top_across_the_cation_planes": {"cell_A": [[10.607, 0.0, 0.0], [0.0, 10.138, 0.0], [0.0, 0.0, 10.125]], "fractional_positions": {"Gd": "0.0109 0.0049 0.9709; 0.5000 0.5016 0.4575; 0.4896 0.7471 0.7140; 0.7233 0.4988 0.2201", "Zr": "0.0116 0.0045 0.4762; 0.9877 0.2317 0.2269; 0.9932 0.2427 0.7157; 0.0182 0.5114 0.9726; 0.0041 0.5336 0.4654; 0.9840 0.7412 0.2117; 0.9786 0.7415 0.7326; 0.2357 0.0145 0.2048; 0.2321 0.0048 0.7377; 0.2665 0.2471 0.9634; 0.2674 0.2038 0.4780; 0.2352 0.5176 0.7360; 0.2716 0.7527 0.9676; 0.2567 0.7360 0.4726; 0.5285 0.0065 0.9627; 0.5106 0.0125 0.4677; 0.4783 0.2462 0.7256; 0.5184 0.5074 0.9546; 0.4841 0.7444 0.2009; 0.7345 0.0023 0.2247; 0.7385 0.0294 0.7262; 0.7728 0.2400 0.9847; 0.7763 0.2506 0.4706; 0.7351 0.5143 0.7060; 0.7676 0.7340 0.9710; 0.7551 0.7401 0.4562", "Si": "0.2504 0.5448 0.2001; 0.5234 0.2184 0.2035", "O": "0.1377 0.1600 0.0998; 0.1241 0.1348 0.3454; 0.1242 0.1427 0.5994; 0.1290 0.1565 0.8451; 0.1840 0.4225 0.2822; 0.0558 0.4193 0.7760; 0.1942 0.4202 0.0000; 0.1406 0.6342 0.1132; 0.1082 0.6691 0.3544; 0.1183 0.6311 0.6014; 0.1276 0.6526 0.8544; 0.0610 0.9223 0.2134; 0.1843 0.9133 0.5039; 0.0509 0.9233 0.7409; 0.2135 0.9392 0.9763; 0.3961 0.1509 0.1296; 0.3560 0.0744 0.3601; 0.3736 0.0853 0.6107; 0.3794 0.0971 0.8590; 0.4188 0.3094 0.5088; 0.2935 0.3272 0.7336; 0.4447 0.3285 0.9331; 0.3680 0.5813 0.0858; 0.3469 0.6150 0.3150; 0.3495 0.5917 0.5824; 0.3774 0.5980 0.8396; 0.3065 0.8313 0.1870; 0.4343 0.8285 0.4832; 0.2943 0.8227 0.7536; 0.4560 0.8204 0.9779; 0.6283 0.1537 0.0989; 0.6004 0.1542 0.3351; 0.6261 0.1469 0.5918; 0.6349 0.1614 0.8502; 0.5234 0.3759 0.2221; 0.6982 0.4241 0.4648; 0.5614 0.4238 0.7218; 0.6924 0.4143 0.9907; 0.6166 0.6461 0.0852; 0.6097 0.6593 0.3343; 0.6355 0.6485 0.5855; 0.6369 0.6378 0.8433; 0.5517 0.9272 0.2195; 0.6859 0.9254 0.4542; 0.5679 0.9414 0.7633; 0.7077 0.9279 0.9988; 0.8716 0.1046 0.1075; 0.8766 0.0921 0.3486; 0.8792 0.1013 0.5942; 0.8756 0.1317 0.8428; 0.8170 0.3112 0.2605; 0.9768 0.3350 0.4637; 0.8188 0.3344 0.6787; 0.9458 0.3342 0.0307; 0.8829 0.5941 0.1026; 0.8725 0.6067 0.3489; 0.8761 0.6109 0.5989; 0.8735 0.5924 0.8484; 0.8050 0.8213 0.2245; 0.9312 0.8299 0.4831; 0.8077 0.8379 0.7529; 0.9543 0.7961 0.9830"}}, "notes_on_the_results": {"doubts": ["The cell that is listed as the polar phase is strongly distorted, and lies 25% of the way to the tetragonal phase. The other energies count from it.", "The structure found as the top of the route by the tetragonal structure lies no higher than an end of its path in HSE06 (-0.4 meV per formula unit), so it's no top there, and isn't given as a barrier.", "In r²SCAN, the reversed state of the route across the cation planes distorted past our own limits for counting it as that phase, or changed its variant. It ended 0.43 Å rms from the pure polar phase, with 9 atoms over 0.7 Å from its sites, and 47% of the way to the tetragonal phase.", "In PBEsol, the reversed state of the route across the cation planes relaxed to a structure nearer to the tetragonal phase. It ended 0.42 Å rms from the pure tetragonal phase, with 9 atoms over 0.7 Å from its sites, and 29% of the way to the polar phase."]}, "run_times": ["tighter r²SCAN+rVV10 relaxations of the phases in our DFT code, 9 runs (94 atoms): 46 to 220 s each on 8 vCPUs (AMD EPYC, Intel Xeon).", "one route's r²SCAN+rVV10 relaxations and elastic bands in our DFT code, with starts and steps from PET-MAD, 3 runs (94 atoms): 501 to 2,336 s each on 8 vCPUs (AMD EPYC, Intel Xeon).", "a search for paths with PET-MAD, and its r²SCAN+rVV10 saddles in our DFT code, 2 runs (94 atoms): 725 to 1,208 s each on 16 vCPUs (AMD EPYC, Intel Xeon).", "r²SCAN+rVV10 single points in our DFT code, with a search for lower electronic states and Bader charges (94 atoms): 1,156 s on 8 vCPUs (AMD EPYC).", "the phases, bands and saddle relaxed again in r²SCAN, in our DFT code, with steps from PET-MAD (94 atoms): 368 s on 8 vCPUs (AMD EPYC).", "tighter r²SCAN relaxations of the phases in our DFT code (94 atoms): 220 s on 8 vCPUs (AMD EPYC).", "r²SCAN single points in our DFT code, with a search for lower electronic states (94 atoms): 562 s on 8 vCPUs (AMD EPYC).", "the phases, bands and saddle relaxed again in PBEsol, in our DFT code, with steps from PET-MAD (94 atoms): 833 s on 8 vCPUs (Intel Xeon).", "tighter PBEsol relaxations of the phases in our DFT code (94 atoms): 202 s on 8 vCPUs (Intel Xeon).", "PBEsol single points in our DFT code, with a search for lower electronic states (94 atoms): 237 s on 8 vCPUs (AMD EPYC).", "the phases, bands and saddle relaxed again in LDA, in our DFT code, with steps from PET-MAD (94 atoms): 2,153 s on 8 vCPUs (Intel Xeon).", "tighter LDA relaxations of the phases in our DFT code (94 atoms): 136 s on 8 vCPUs (AMD EPYC).", "LDA single points in our DFT code, with a search for lower electronic states (94 atoms): 753 s on 8 vCPUs (Intel Xeon).", "HSE06 single points in our DFT code, with a search for lower electronic states (94 atoms): 1,506 s on 16 vCPUs (AMD EPYC).", "r²SCAN+rVV10 single points in our DFT code, with a search for lower electronic states and Berry phases (94 atoms): 651 s on 16 vCPUs (AMD EPYC).", "LDA single points in our DFT code, with a search for lower electronic states and Berry phases (94 atoms): 424 s on 8 vCPUs (Intel Xeon)."]}